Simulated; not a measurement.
{"material": "amorphous Si₀.₉Hf₀.₁O₂ on 3C-SiC", "family": "amorphous insulators on silicon, germanium and other cubic channels", "design": {"channel": "3C-SiC", "host": "Si", "guest": "Hf", "share": 0.1, "nitrogen": 0}, "what": "one cell of amorphous Si₀.₉Hf₀.₁O₂", "formula": "Hf4O76Si34", "method": "Quenched from the melt with the learned potential PET-MAD, which also gave the vibrations, and relaxed with its cell in r²SCAN (our DFT code). The gap with vibrations is from one snapshot, so its difference from the gap at rest is noisy. A gap is at Γ. It passes over one filled level for every 20 anions, and up to as many empty ones that are spread over fewer than ten atoms. The optical permittivity is from r²SCAN in VASP.", "check_against_measurements": {"summary": "This method failed its check, against internal photoemission from one group on 12 channels and photoemission from seven groups on silicon. Between channels, a change in the insulator's conduction edge over the channel's valence edge was 0.68 eV off (root mean square), where 0.5 was allowed and predicting no change gives 0.70. A change of insulator was 0.69 eV off for electrons, against 0.64, and 0.87 for holes, against 0.92. Without silica, both were about twice as far off as predicting no change. Against internal photoemission, the conduction edges of insulators other than silica lay 0.5 eV too low on silicon, on average, and 0.5 eV too high on germanium. Barriers for holes were 0.7 eV too high on average, and Al₂O₃'s and HfO₂'s on silicon 0.9 to 2.3 eV too high. Nine of the alloy channels weren't compared, SiGe among them. The channel's gap, which the barrier for electrons subtracts, is unchecked, as are the density, the permittivity and the bonds.", "properties": {}}, "caveats": ["By our own rule, a cell is partly crystallised if its cations' strongest Bragg peak is over half a perfect crystal's. Glassy ones have 0.15 to 0.4 of it, and some lie between.", "The hybrid's gaps of these glasses can miss those of real films by about 2 eV either way. Silica's is 9.9 eV against a measured 8.9 (Afanas'ev and Stesmans, 2000)."], "quench_ps": 13.8, "partly_crystallised": false, "density_g_cm3": 2.766, "optical_permittivity_zz": 2.232, "gap_ev": {"r2scan": 6.096, "hse06": 7.259, "dielectric_dependent_pbe0": 10.09, "dielectric_dependent_pbe0_with_vibrations": 9.027}, "cations": {"Hf": {"anions_around": 5.25, "median_bond_angstrom": 1.99}, "Si": {"anions_around": 4.0, "median_bond_angstrom": 1.622}}, "largest_force_left_ev_angstrom": 0.049, "structure_from_learned_potential": {"lattice_angstrom": [[11.946, 0.0, 0.0], [0.0, 11.946, 0.0], [0.0, 0.0, 11.946]], "sites_fractional": [["O", 0.477, 0.8735, 0.4598], ["O", 0.218, 0.6583, 0.9943], ["O", 0.1387, 0.3243, 0.6796], ["Si", 0.2259, 0.3001, 0.5759], ["O", 0.3724, 0.2392, 0.2358], ["Si", 0.3435, 0.9169, 0.8124], ["Si", 0.8003, 0.1672, 0.06], ["O", 0.9833, 0.3612, 0.4816], ["O", 0.7261, 0.0666, 0.1096], ["O", 0.426, 0.1889, 0.0253], ["O", 0.5763, 0.3265, 0.5958], ["O", 0.9263, 0.276, 0.6803], ["O", 0.2768, 0.2499, 0.8794], ["O", 0.065, 0.1218, 0.6417], ["O", 0.1645, 0.2343, 0.4749], ["Si", 0.8981, 0.5254, 0.1773], ["Si", 0.5323, 0.3809, 0.4704], ["Si", 0.1915, 0.8942, 0.5901], ["O", 0.0573, 0.9205, 0.6003], ["Si", 0.4014, 0.2922, 0.1134], ["O", 0.9681, 0.451, 0.0853], ["Si", 0.1477, 0.6425, 0.5895], ["Si", 0.9556, 0.0897, 0.8854], ["Si", 0.7659, 0.6987, 0.8594], ["O", 0.3488, 0.7391, 0.2336], ["O", 0.5824, 0.1932, 0.2667], ["O", 0.2556, 0.915, 0.7089], ["O", 0.4663, 0.4882, 0.5216], ["Si", 0.5376, 0.7635, 0.7504], ["O", 0.2895, 0.3558, 0.0709], ["O", 0.921, 0.864, 0.0887], ["O", 0.327, 0.2346, 0.632], ["Hf", 0.3648, 0.6215, 0.9225], ["O", 0.0474, 0.0146, 0.1964], ["O", 0.4795, 0.1847, 0.8083], ["O", 0.8382, 0.1403, 0.931], ["Si", 0.336, 0.5263, 0.5265], ["O", 0.0857, 0.7863, 0.8664], ["Si", 0.9005, 0.3693, 0.5851], ["O", 0.2694, 0.4104, 0.5136], ["O", 0.723, 0.3543, 0.7566], ["Hf", 0.4773, 0.1845, 0.6471], ["O", 0.6809, 0.151, 0.6489], ["O", 0.0074, 0.5861, 0.9033], ["O", 0.9157, 0.6493, 0.1266], ["Si", 0.2957, 0.6274, 0.2949], ["Si", 0.451, 0.6588, 0.1809], ["Si", 0.0332, 0.9393, 0.0845], ["Hf", 0.652, 0.3652, 0.203], ["O", 0.7795, 0.3269, 0.5396], ["O", 0.0638, 0.6473, 0.6953], ["O", 0.8777, 0.4798, 0.6638], ["Si", 0.6506, 0.7862, 0.2847], ["O", 0.4501, 0.0397, 0.5866], ["Si", 0.9601, 0.1117, 0.2386], ["Si", 0.0726, 0.2967, 0.3976], ["O", 0.6657, 0.7718, 0.4204], ["O", 0.6679, 0.929, 0.5827], ["O", 0.0879, 0.578, 0.4835], ["O", 0.3267, 0.4669, 0.8877], ["O", 0.4601, 0.6641, 0.7959], ["O", 0.5681, 0.6892, 0.2386], ["O", 0.4693, 0.8806, 0.7762], ["O", 0.7705, 0.4832, 0.1917], ["Si", 0.7283, 0.0483, 0.5572], ["Si", 0.4579, 0.1889, 0.3268], ["O", 0.3014, 0.8211, 0.9026], ["O", 0.9008, 0.4043, 0.8787], ["O", 0.5574, 0.7469, 0.6171], ["O", 0.0202, 0.2034, 0.3187], ["O", 0.6141, 0.4036, 0.3696], ["Si", 0.8402, 0.7574, 0.1045], ["O", 0.1438, 0.8621, 0.0656], ["Si", 0.0808, 0.5326, 0.3532], ["O", 0.4649, 0.6497, 0.0482], ["Si", 0.0481, 0.2316, 0.7188], ["O", 0.1253, 0.4045, 0.3352], ["O", 0.9343, 0.01, 0.7761], ["Si", 0.3809, 0.1639, 0.8995], ["O", 0.7307, 0.2796, 0.0867], ["O", 0.2667, 0.5833, 0.6297], ["O", 0.4174, 0.0671, 0.3688], ["O", 0.8555, 0.0558, 0.301], ["O", 0.8831, 0.7334, 0.7981], ["Si", 0.0098, 0.687, 0.8134], ["O", 0.3405, 0.0355, 0.8772], ["O", 0.0236, 0.0198, 0.9768], ["Si", 0.2498, 0.369, 0.941], ["O", 0.0381, 0.1921, 0.8467], ["Si", 0.7013, 0.2877, 0.6416], ["O", 0.3195, 0.6154, 0.427], ["O", 0.1635, 0.6101, 0.2771], ["O", 0.1184, 0.398, 0.9338], ["O", 0.1868, 0.7655, 0.552], ["O", 0.3881, 0.5454, 0.232], ["Si", 0.1812, 0.7833, 0.9632], ["Si", 0.8149, 0.4532, 0.7862], ["Si", 0.3989, 0.9829, 0.4746], ["Si", 0.0004, 0.4602, 0.9541], ["O", 0.5094, 0.3741, 0.1232], ["Hf", 0.6914, 0.0535, 0.2719], ["O", 0.956, 0.5322, 0.3016], ["O", 0.6828, 0.0909, 0.4405], ["O", 0.2665, 0.9577, 0.4949], ["O", 0.66, 0.7646, 0.8084], ["O", 0.7661, 0.7738, 0.216], ["O", 0.7529, 0.5637, 0.8342], ["O", 0.8628, 0.0363, 0.5734], ["Si", 0.5935, 0.8323, 0.5188], ["O", 0.7689, 0.7321, 0.991], ["O", 0.9188, 0.1791, 0.1283], ["Si", 0.9763, 0.0187, 0.6467], ["O", 0.6095, 0.9127, 0.2644], ["O", 0.4575, 0.2681, 0.4406]]}, "structure_after_r2scan": {"lattice_angstrom": [[11.848, -0.037, 0.061], [-0.037, 12.423, -0.418], [0.061, -0.418, 11.779]], "sites_fractional": [["O", 0.4705, 0.8881, 0.4629], ["O", 0.2274, 0.6709, 0.9762], ["O", 0.1454, 0.3114, 0.6925], ["Si", 0.2366, 0.3078, 0.5878], ["O", 0.363, 0.2376, 0.2372], ["Si", 0.3391, 0.9212, 0.8013], ["Si", 0.8073, 0.1612, 0.0681], ["O", 0.0012, 0.3526, 0.4968], ["O", 0.7311, 0.0644, 0.1106], ["O", 0.4145, 0.1827, 0.0262], ["O", 0.5819, 0.322, 0.594], ["O", 0.9324, 0.2756, 0.6945], ["O", 0.2769, 0.2514, 0.8773], ["O", 0.0604, 0.1192, 0.6335], ["O", 0.1869, 0.2375, 0.4778], ["Si", 0.894, 0.5299, 0.1813], ["Si", 0.5306, 0.3757, 0.4775], ["Si", 0.1855, 0.8891, 0.5752], ["O", 0.0521, 0.9203, 0.5869], ["Si", 0.3956, 0.2874, 0.1163], ["O", 0.9727, 0.4676, 0.0838], ["Si", 0.1485, 0.6467, 0.5819], ["Si", 0.9621, 0.0831, 0.887], ["Si", 0.7589, 0.6946, 0.8593], ["O", 0.3455, 0.7241, 0.2389], ["O", 0.5749, 0.1886, 0.2686], ["O", 0.2537, 0.9089, 0.6942], ["O", 0.4655, 0.4806, 0.5352], ["Si", 0.5341, 0.7665, 0.745], ["O", 0.2902, 0.3567, 0.0736], ["O", 0.9271, 0.8508, 0.0766], ["O", 0.3496, 0.2697, 0.6436], ["Hf", 0.3688, 0.6144, 0.9103], ["O", 0.0372, 0.0068, 0.2009], ["O", 0.4828, 0.1842, 0.8122], ["O", 0.8457, 0.1369, 0.9357], ["Si", 0.3372, 0.5261, 0.5324], ["O", 0.0818, 0.7838, 0.8661], ["Si", 0.911, 0.3587, 0.5966], ["O", 0.2581, 0.4211, 0.5341], ["O", 0.721, 0.3582, 0.7596], ["Hf", 0.483, 0.1865, 0.6504], ["O", 0.681, 0.1573, 0.6561], ["O", 0.0139, 0.5862, 0.8965], ["O", 0.8995, 0.6525, 0.1445], ["Si", 0.3066, 0.6088, 0.2896], ["Si", 0.4556, 0.6621, 0.1744], ["Si", 0.032, 0.9345, 0.0818], ["Hf", 0.6528, 0.364, 0.2081], ["O", 0.7926, 0.3118, 0.5431], ["O", 0.061, 0.6494, 0.6873], ["O", 0.8822, 0.4716, 0.6702], ["Si", 0.6462, 0.8068, 0.2803], ["O", 0.4204, 0.055, 0.5878], ["Si", 0.9597, 0.1088, 0.2479], ["Si", 0.0874, 0.2892, 0.4048], ["O", 0.6631, 0.7967, 0.4164], ["O", 0.6549, 0.9435, 0.5946], ["O", 0.096, 0.571, 0.4768], ["O", 0.3319, 0.4614, 0.8902], ["O", 0.4551, 0.6693, 0.7835], ["O", 0.5712, 0.7065, 0.229], ["O", 0.4677, 0.8815, 0.7723], ["O", 0.7672, 0.4822, 0.1932], ["Si", 0.722, 0.0516, 0.5619], ["Si", 0.4477, 0.1878, 0.326], ["O", 0.2959, 0.8412, 0.8956], ["O", 0.8969, 0.414, 0.8841], ["O", 0.5564, 0.7571, 0.6083], ["O", 0.0318, 0.1914, 0.3312], ["O", 0.6173, 0.3965, 0.3781], ["Si", 0.8383, 0.7585, 0.1064], ["O", 0.1474, 0.8653, 0.0658], ["Si", 0.0877, 0.5163, 0.3468], ["O", 0.4654, 0.6542, 0.0385], ["Si", 0.0521, 0.2229, 0.7241], ["O", 0.1263, 0.39, 0.3336], ["O", 0.9379, 0.0073, 0.7711], ["Si", 0.3759, 0.1639, 0.8953], ["O", 0.7388, 0.2707, 0.1011], ["O", 0.2715, 0.6041, 0.6284], ["O", 0.4067, 0.0712, 0.3664], ["O", 0.848, 0.069, 0.3104], ["O", 0.8792, 0.723, 0.8002], ["Si", 0.0084, 0.6836, 0.8116], ["O", 0.3326, 0.0428, 0.8588], ["O", 0.0226, 0.0119, 0.9771], ["Si", 0.2523, 0.3693, 0.9422], ["O", 0.0463, 0.1804, 0.8501], ["Si", 0.7051, 0.2869, 0.6422], ["O", 0.3305, 0.5936, 0.4214], ["O", 0.1767, 0.578, 0.2663], ["O", 0.1212, 0.4032, 0.9317], ["O", 0.1779, 0.7626, 0.5363], ["O", 0.4103, 0.545, 0.2183], ["Si", 0.1855, 0.7908, 0.9551], ["Si", 0.8122, 0.4557, 0.7907], ["Si", 0.3863, 0.9904, 0.4691], ["Si", 0.0045, 0.4691, 0.951], ["O", 0.5101, 0.3594, 0.128], ["Hf", 0.6838, 0.0592, 0.2727], ["O", 0.9604, 0.5257, 0.3017], ["O", 0.6693, 0.0885, 0.448], ["O", 0.2557, 0.9509, 0.479], ["O", 0.6558, 0.7589, 0.807], ["O", 0.7662, 0.8029, 0.2156], ["O", 0.7445, 0.5635, 0.8341], ["O", 0.8569, 0.0352, 0.5713], ["Si", 0.5859, 0.8478, 0.5206], ["O", 0.7626, 0.7265, 0.9947], ["O", 0.9254, 0.1738, 0.1388], ["Si", 0.9739, 0.0175, 0.639], ["O", 0.5974, 0.9244, 0.2612], ["O", 0.4499, 0.2718, 0.44]]}, "run_times": ["r²SCAN and HSE06 on the channel's crystal in our DFT code (8 atoms): 9 s on 16 vCPUs (AMD EPYC).", "melt, quench and vibrations of the glass with PET-MAD, 6 runs (114 atoms): 2,569 to 2,647 s each on 4 vCPUs (AMD EPYC).", "r²SCAN relaxation of the glass in our DFT code, 6 runs (114 atoms): 123 to 323 s each on 16 vCPUs (AMD EPYC, Intel Xeon).", "levels of the glass in our DFT code, once with HSE06 and twice with dielectric-dependent PBE0, 6 runs (114 atoms): 223 to 369 s each on 16 vCPUs (AMD EPYC, Intel Xeon).", "melt and quench of the insulator on the channel with PET-MAD, 10 runs (240 atoms): 1,076 to 1,495 s each on 16 vCPUs (AMD EPYC).", "r²SCAN relaxation of the stack in our DFT code, 10 runs (240 atoms): 80 to 265 s each on 16 vCPUs (AMD EPYC, Intel Xeon)."]}